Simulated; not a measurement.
{"formula": "RbNa2InBr6", "space_group": "R3", "property": "refractive index and optical absorption", "method": {"name": "r²SCAN+rVV10 by independent particles, moved to HSE06's gap, without excitons, local fields, phonons or spin–orbit coupling", "program": "dft", "known_error": "In our tests on 54 crystals with direct gaps over 1.2 eV, it missed the refractive index measured below the gap by 3% on average, while Abbe numbers were about a quarter too high, and absorption near the edge was often only half the measured."}, "notes": ["The onsets share the error of HSE06's gap. In our tests on 31 oxides and halides of Zn, Cd, Ga, In, Ge, Sn or Sb, HSE06's gap was nearly always narrower than the measured one, by 0.55 eV on average.", "The remaining notes are on the crystal's structure and ground state.", "The gap of a halide in r²SCAN+rVV10 is typically 25 to 35% too narrow, by our tests."], "caution": "Some of these results are doubtful; see the notes after them.", "structure": {"cell": {"a": 7.395, "c": 20.256}, "sites": [["Rb", "3a", 0, 0, 0], ["Na", "3a", 0, 0, 0.1945], ["Na", "3a", 0, 0, 0.7149], ["In", "3a", 0, 0, 0.5253], ["Br", "9b", 0.0271, 0.3617, 0.1186], ["Br", "9b", 0.0873, 0.734, 0.2752]], "relaxed_in": "r²SCAN+rVV10", "starting_structure": "a calculated one from the Alexandria database"}, "values": {"refractive_index_at_long_wavelengths": 1.77, "electronic_permittivity": 3.13, "refractive_index_at_589_nm": 1.81, "birefringence_at_long_wavelengths": 0.002, "birefringence_at_589_nm": 0.002, "abbe_number": 24, "onset_of_direct_absorption_at_1_per_μm_eV": 4.02, "onset_above_band_gap_eV": 0.07, "onset_of_direct_absorption_at_10_per_μm_eV": 4.26, "direct_absorption_at_589_nm_per_μm": 0, "efficiency_of_an_ideal_solar_cell_0.5_μm_thick_by_direct_absorption_percent": 0.0}, "ground_state": {"method": "r²SCAN+rVV10", "program": "dft", "energy_above_hull_meV_per_atom": 47, "magnetic_order": "none"}, "notes_on_the_results": {"notes": ["Every transition is moved up by 0.67 eV, which makes the least direct gap 4.01 eV, as in HSE06. The band gap in HSE06 is 3.94 eV, and without phonons nothing is absorbed between the two.", "The transition across r²SCAN+rVV10's least direct gap, at Γ, is allowed: its Kane energy 2|p|²/m is 2.61 eV, as a mean over polarisations (1.9 across c and 4.1 along c). That is summed over the 3 transitions within about 0.03 eV of the lowest.", "Up to 11 eV, the mean ε₂, smoothed by 0.1 eV, has peaks of 1.5 at 4.5 eV, 0.49 at 6.0 eV, 5.4 at 6.5 eV and 5.3 at 8.1 eV.", "Spin–orbit coupling, which is left out, narrows the least direct gap by 0.17 eV, and may move the onsets by as much."]}, "run_times": {"this_property": ["HSE06 single point with band energies (10 atoms, 16 k-points, bands at 3 k-points): 10 s on 16 vCPUs (AMD EPYC).", "r²SCAN+rVV10 single point with independent-particle optics (10 atoms, 4×4×4 k-mesh, 97 bands, k·p interpolation between the k-points): 68 s on 4 vCPUs (Intel Xeon).", "r²SCAN+rVV10 single point with independent-particle optics (10 atoms, 4×4×4 k-mesh, 1 k-point for the optics, 24 empty bands): 73 s on 4 vCPUs (Intel Xeon).", "Together these used 12 vCPU-minutes."]}}